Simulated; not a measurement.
{"formula": "NaHg6Tl", "space_group": "P4/mmm", "property": "plasma frequency and Fermi velocity", "method": {"name": "r²SCAN", "program": "The DFT code and BoltzTraP2 26.3.1", "known_error": "In our tests on 28 metals, its plasma frequencies missed the measured ones by 13% in the median and were mostly too high, most of all in the magnets Fe and FeSn, at 1.7 and 2.6 times the measured."}, "notes": ["BoltzTraP2 interpolated the bands from 270 irreducible k-points. The sums over the Fermi surface are at 300 K, without spin–orbit coupling. The plasma frequency is Drude's, unscreened. All electrons are taken to have one mean free path λ, which isn't calculated. Correlations that make electrons heavier are left out."], "structure": {"cell": {"a": 6.791, "c": 4.522}, "sites": [["Na", "1a", 0, 0, 0], ["Hg", "2f", 0, 0.5, 0], ["Hg", "4k", 0.2398, 0.2398, 0.5], ["Tl", "1c", 0.5, 0.5, 0]], "relaxed_in": "r²SCAN", "starting_structure": "a calculated one from the Alexandria database"}, "values": {"plasma_frequency_eV": 4.81, "rms_fermi_velocity_1e5_m_per_s": 8.84, "resistivity_times_mean_free_path_1e-16_ohm_m2": 20.2, "lowest_plasma_frequency_eV": 4.61, "highest_plasma_frequency_eV": 5.18, "resistivity_times_mean_free_path_along_best_axis_1e-16_ohm_m2": 18.0, "resistivity_times_mean_free_path_along_worst_axis_1e-16_ohm_m2": 21.5}, "ground_state": {"method": "r²SCAN", "program": "dft", "energy_above_hull_meV_per_atom": 8, "magnetic_order": "none"}, "notes_on_the_results": {"notes": ["The plasma frequency is 4.61 eV in the ab plane and 5.18 along c, with a root mean square of 4.81. On their own k-mesh, these sums have 0.29 states per eV and atom at the Fermi level.", "The resistivity times λ is 21.5 × 10⁻¹⁶ Ω m² in the ab plane and 18.0 along c, with a harmonic mean of 20.2."]}, "run_times": {"this_property": ["r²SCAN single point with band energies, 2 runs (8 atoms, 192 k-points): 17 s (bands at 48 k-points) and 26 s (bands at 110 k-points) on 4 vCPUs (Intel Xeon).", "r²SCAN single point with band energies, 3 runs (8 atoms, 192 k-points): from 8 s to 17 s (both of those: bands at 320 k-points) on 16 vCPUs, summing to 36 s.", "BoltzTraP2, band interpolation and Boltzmann transport, 3 runs (8 atoms, 6 bands): from 8 s (48 irreducible k-points) to 11 s (270 irreducible k-points) on 4 vCPUs (AMD EPYC), summing to 29 s.", "Together these used 14 vCPU-minutes."]}}